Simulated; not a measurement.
{"material": "amorphous SiO₂/largely crystalline HfO₂ with an oxide layer of 75% Ti and 25% Te", "family": "dipole layers between amorphous silica and largely crystalline hafnia", "design": {"dopant": "Ti", "codopant": "Te", "share": 25}, "added_cations_1e14_per_cm2": {"Te": 1.81, "Ti": 5.44}, "method": "Learned potentials made this structure. NEP89 quenched the two films, and PET-MAD relaxed them, and then, with every mass set to 25 u, melted the middle of the stack at 5000 K, held it at 3200 K for 4.5 ps, cooled it to 1400 K in 9 ps and then to 100 K, and relaxed it. r²SCAN at 500 eV (PAW, Γ point, dipole correction) then relaxed it for up to 12 steps, towards 0.12 eV/Å. Atoms tagged 0 stayed where the potentials put them, and those tagged 2 moved as one body. The undoped stacks' and crystalline oxides' values were calculated beforehand in the DFT code, with the same PAW files. A threshold shift is the vacuum step of a blank, which is the same stack with a layer of HfO₂, less this stack's.", "check_against_measurements": "This method missed its check: for six elements, differences between mean shifts were 0.32 V off, where 0.25 was allowed and predicting no change gives 0.44. That supports a large change's direction, and not its size. The other quantities are unchecked. No measured shift was compared for Te. Measured with Ti alone, in other stacks: about +0.25 V for 1 nm of its oxide (Maeng et al., Applied Physics Letters 96, 082905, 2010).", "limits": "There is no silicon channel, gate metal or fixed charge, and the layer was put at the interface by hand. The potentials have no explicit long-range electrostatics. PET-MAD's energies favour large dipoles more than r²SCAN's do, so it probably exaggerates differences between layers. The slab's free faces can set its gap. The melt's height is fixed by an assumed volume for each oxide, which the added thickness mostly repeats.", "note": "This is one small glass. Its step scatters from glass to glass by 0.6 to 1.2 V, depending on the layer, so only the mean of many is a prediction. A state's shares are as the DFT code divides it among the atoms, and another division would give other shares.", "zero_of_the_shifts": "The blank only adds HfO₂ to HfO₂, which should shift nothing, yet its vacuum step lies 0.26 ± 0.05 V from that of the stack with no layer, for an unknown cause. So the zero of these shifts is unsure by about that much, and those from the blank were mostly more negative than the measured ones.", "threshold_shift_of_all_cells_V": {"mean": -0.373, "standard_error": 0.063, "cells": 126, "mean_from_the_stack_with_no_layer": -0.104}, "r2SCAN": {"vacuum_step_hafnia_less_silica_eV": -2.474, "slab_gap_eV": 2.177, "highest_filled_state_shares": {"O": 0.94, "Si": 0.05, "Hf": 0.0, "Ti": 0.0, "Te": 0.0}, "lowest_empty_state_shares": {"O": 0.22, "Si": 0.0, "Hf": 0.05, "Ti": 0.72, "Te": 0.01}, "threshold_shift_V": 1.384, "largest_force_left_eV_per_angstrom": 0.093, "dopants": {"Te": {"effective_coordination_number": 3.28, "oxygen_bond_angstrom": 1.924, "share_of_its_oxygens_on_Si": 0.0, "share_of_its_oxygens_on_Hf": 1.0}, "Ti": {"effective_coordination_number": 4.06, "oxygen_bond_angstrom": 1.846, "share_of_its_oxygens_on_Si": 0.14, "share_of_its_oxygens_on_Hf": 0.76}}, "Si_O_Si_bridges": 46, "oxygens_on_one_Si": 5, "O_O_bonds": 0}, "structure_from_the_learned_potentials": {"cell_angstrom": [10.5, 10.5, 29.0], "elements": "O O O Si O O Si Si O O O O O O Si O O Si Si O O O Si O O Si Si Si Si O O O Si Si O O O O O O O O O Si O Si O O O O O O Si Si Si O Si O Si O Si O O Si O Si Si O O O O O O O Hf Hf O O O Hf O O O Hf O Hf Hf O O O O Hf O Hf O O Hf O Hf O Hf O O Hf O Hf O O O O O O Hf O O O O Hf Hf Hf O O O O O Hf O Hf O O O Hf Hf Hf O O Hf O Hf O O O O O O O Ti O O Ti O O O O Te O O Ti O O Ti O Ti O Ti O O Te", "tags": "010101000100110001111001111100000010100001110011001100111000000011110011212111122111122221111111211112222122122221112211222111121211211221221121111111111111111111111111", "positions_angstrom": [[1.491, 1.993, 8.66], [2.346, 4.007, 10.064], [9.067, 2.102, 5.154], [4.795, 7.178, 12.216], [9.126, 8.83, 7.312], [2.076, 5.845, 11.899], [10.117, 4.784, 8.036], [3.852, 3.66, 6.323], [1.049, 8.034, 7.378], [4.117, 9.584, 10.042], [8.272, 7.332, 5.311], [5.706, 0.946, 7.881], [7.452, 2.157, 9.569], [0.19, 10.154, 8.844], [5.2, 6.271, 6.937], [8.322, 10.027, 5.116], [3.523, 3.583, 7.883], [0.738, 0.934, 9.612], [2.015, 4.286, 11.586], [0.444, 3.982, 11.954], [8.617, 8.76, 11.593], [2.605, 4.09, 5.41], [10.39, 8.672, 8.314], [1.79, 0.393, 10.721], [9.324, 6.188, 11.651], [8.552, 2.145, 10.754], [7.623, 10.005, 11.292], [9.706, 4.675, 11.173], [1.323, 4.971, 5.785], [8.034, 4.657, 5.508], [4.728, 7.453, 5.932], [4.507, 6.543, 8.385], [7.152, 0.854, 8.632], [3.943, 8.838, 6.227], [2.517, 7.576, 9.936], [4.949, 4.838, 6.233], [10.047, 4.747, 9.616], [9.481, 3.463, 7.332], [6.614, 1.457, 5.435], [8.233, 0.871, 7.413], [0.058, 4.29, 5.046], [7.317, 10.105, 9.685], [2.981, 3.388, 12.51], [3.999, 7.996, 9.261], [1.112, 4.947, 7.413], [1.286, 8.006, 5.766], [10.029, 1.812, 10.225], [3.812, 1.783, 9.862], [4.82, 10.1, 5.801], [6.773, 6.34, 7.198], [8.486, 3.628, 11.451], [9.97, 7.725, 9.56], [9.26, 3.594, 5.714], [5.319, 1.043, 6.291], [2.832, 2.822, 9.085], [4.913, 5.542, 12.581], [3.434, 0.383, 10.631], [9.29, 6.03, 7.396], [9.034, 8.709, 5.687], [0.013, 8.662, 5.038], [8.076, 6.075, 6.315], [2.578, 8.879, 5.377], [1.52, 6.485, 5.288], [8.101, 0.973, 5.79], [5.085, 7.412, 10.657], [2.143, 7.409, 11.489], [9.764, 7.713, 11.154], [0.689, 8.054, 11.845], [3.565, 8.89, 7.806], [4.25, 2.17, 5.894], [3.872, 0.599, 12.208], [8.243, 0.944, 11.79], [6.803, 5.399, 23.256], [2.456, 1.383, 14.948], [4.091, 5.636, 23.356], [3.499, 0.469, 16.433], [1.014, 0.006, 17.132], [8.989, 4.309, 14.865], [10.015, 2.973, 18.645], [4.207, 1.733, 23.395], [8.115, 0.284, 23.398], [7.995, 6.812, 15.048], [10.386, 5.108, 21.302], [9.239, 9.152, 19.553], [0.531, 10.152, 19.925], [6.872, 7.326, 22.57], [1.309, 3.592, 21.787], [5.169, 7.349, 23.789], [10.388, 3.516, 23.375], [7.362, 6.416, 18.736], [9.108, 8.646, 17.495], [4.228, 1.78, 19.077], [9.496, 5.532, 17.532], [3.198, 8.575, 19.426], [8.264, 1.251, 21.017], [3.076, 4.052, 15.019], [9.465, 9.107, 23.191], [2.58, 1.172, 20.074], [3.606, 5.253, 19.672], [7.169, 9.136, 19.186], [0.941, 1.355, 18.852], [7.931, 8.084, 23.962], [8.218, 6.209, 21.425], [9.081, 5.136, 22.95], [5.598, 1.983, 21.962], [7.878, 2.08, 19.201], [2.621, 2.143, 22.314], [4.801, 5.423, 21.541], [1.777, 8.162, 18.122], [2.237, 5.049, 22.793], [2.886, 0.025, 23.555], [8.39, 9.04, 21.481], [6.293, 3.905, 21.808], [5.602, 7.738, 13.559], [3.169, 9.423, 21.242], [6.25, 4.334, 14.985], [10.164, 6.796, 23.436], [4.08, 8.963, 23.025], [9.568, 3.653, 16.804], [9.438, 0.057, 16.374], [4.538, 3.684, 23.87], [5.399, 0.044, 23.516], [7.926, 3.323, 22.854], [10.257, 8.991, 15.373], [9.981, 7.34, 19.773], [8.988, 5.639, 19.642], [7.644, 3.872, 20.182], [9.292, 1.828, 22.732], [7.659, 2.898, 17.168], [0.113, 0.378, 23.343], [2.452, 6.832, 20.427], [4.511, 3.968, 13.656], [6.735, 0.143, 21.89], [9.502, 7.152, 16.284], [4.887, 10.195, 14.899], [2.784, 7.376, 23.251], [1.594, 0.247, 21.822], [3.319, 7.902, 12.5], [1.2, 6.854, 22.044], [5.705, 8.797, 21.622], [0.26, 1.907, 21.193], [2.112, 4.054, 20.042], [0.742, 8.823, 22.158], [4.804, 3.585, 19.703], [3.163, 5.352, 17.722], [0.994, 6.82, 15.982], [5.254, 0.421, 13.278], [2.657, 1.93, 17.705], [3.952, 10.127, 18.27], [6.324, 7.815, 18.38], [3.776, 6.57, 15.321], [4.69, 7.285, 19.135], [10.232, 1.907, 15.738], [1.005, 4.067, 16.191], [7.622, 5.278, 14.029], [9.157, 0.592, 18.342], [5.881, 8.058, 16.554], [1.414, 8.729, 16.492], [7.633, 0.735, 15.625], [6.342, 9.92, 12.255], [4.769, 8.13, 15.166], [5.622, 2.179, 13.904], [2.506, 5.569, 16.14], [5.121, 1.75, 16.811], [6.552, 2.152, 15.808], [6.145, 1.189, 19.462], [3.016, 9.036, 15.786], [1.324, 2.831, 14.707]]}, "structure_after_r2SCAN": {"cell_angstrom": [10.5, 10.5, 29.0], "elements": "O O O Si O O Si Si O O O O O O Si O O Si Si O O O Si O O Si Si Si Si O O O Si Si O O O O O O O O O Si O Si O O O O O O Si Si Si O Si O Si O Si O O Si O Si Si O O O O O O O Hf Hf O O O Hf O O O Hf O Hf Hf O O O O Hf O Hf O O Hf O Hf O Hf O O Hf O Hf O O O O O O Hf O O O O Hf Hf Hf O O O O O Hf O Hf O O O Hf Hf Hf O O Hf O Hf O O O O O O O Ti O O Ti O O O O Te O O Ti O O Ti O Ti O Ti O O Te", "tags": "010101000100110001111001111100000010100001110011001100111000000011110011212111122111122221111111211112222122122221112211222111121211211221221121111111111111111111111111", "positions_angstrom": [[1.491, 1.993, 8.66], [2.324, 4.021, 10.048], [9.067, 2.102, 5.154], [4.767, 7.215, 12.184], [9.126, 8.83, 7.312], [2.064, 5.866, 11.894], [10.117, 4.784, 8.036], [3.852, 3.66, 6.323], [1.049, 8.034, 7.378], [4.1, 9.602, 10.027], [8.272, 7.332, 5.311], [5.706, 0.946, 7.881], [7.44, 2.17, 9.557], [0.182, 10.157, 8.845], [5.2, 6.271, 6.937], [8.322, 10.027, 5.116], [3.523, 3.583, 7.883], [0.725, 0.941, 9.609], [1.975, 4.31, 11.561], [0.41, 4.025, 11.945], [8.622, 8.804, 11.614], [2.605, 4.09, 5.41], [10.39, 8.672, 8.314], [1.777, 0.404, 10.72], [9.293, 6.218, 11.652], [8.538, 2.168, 10.742], [7.612, 10.034, 11.301], [9.67, 4.708, 11.161], [1.323, 4.971, 5.785], [8.034, 4.657, 5.508], [4.728, 7.453, 5.932], [4.507, 6.543, 8.385], [7.152, 0.854, 8.632], [3.943, 8.838, 6.227], [2.503, 7.586, 9.929], [4.949, 4.838, 6.233], [10.042, 4.766, 9.616], [9.481, 3.463, 7.332], [6.614, 1.457, 5.435], [8.233, 0.871, 7.413], [0.058, 4.29, 5.046], [7.321, 10.116, 9.694], [2.921, 3.407, 12.502], [3.983, 8.0, 9.248], [1.112, 4.947, 7.413], [1.286, 8.006, 5.766], [10.02, 1.81, 10.244], [3.806, 1.796, 9.859], [4.82, 10.1, 5.801], [6.773, 6.34, 7.198], [8.459, 3.654, 11.43], [9.963, 7.738, 9.568], [9.26, 3.594, 5.714], [5.319, 1.043, 6.291], [2.823, 2.83, 9.082], [4.866, 5.583, 12.54], [3.416, 0.394, 10.616], [9.29, 6.03, 7.396], [9.034, 8.709, 5.687], [0.013, 8.662, 5.038], [8.076, 6.075, 6.315], [2.578, 8.879, 5.377], [1.52, 6.485, 5.288], [8.101, 0.973, 5.79], [5.078, 7.453, 10.635], [2.12, 7.428, 11.478], [9.747, 7.739, 11.156], [0.672, 8.068, 11.854], [3.565, 8.89, 7.806], [4.25, 2.17, 5.894], [3.859, 0.627, 12.191], [8.195, 0.991, 11.8], [6.555, 5.602, 23.185], [2.281, 1.464, 14.92], [3.843, 5.839, 23.285], [3.391, 0.576, 16.358], [0.814, 0.117, 17.066], [8.826, 4.408, 14.806], [9.825, 3.096, 18.581], [3.959, 1.937, 23.324], [7.867, 0.488, 23.327], [7.83, 6.885, 15.057], [10.138, 5.303, 21.233], [8.997, 9.338, 19.484], [0.324, 10.332, 19.837], [6.624, 7.53, 22.498], [1.06, 3.795, 21.716], [4.921, 7.552, 23.718], [10.14, 3.72, 23.304], [7.135, 6.566, 18.656], [8.897, 8.794, 17.435], [4.014, 1.968, 19.009], [9.337, 5.688, 17.502], [2.974, 8.752, 19.374], [8.043, 1.428, 20.946], [2.921, 4.118, 14.997], [9.217, 9.31, 23.12], [2.36, 1.388, 19.999], [3.368, 5.442, 19.608], [6.936, 9.297, 19.104], [0.758, 1.51, 18.746], [7.683, 8.288, 23.891], [7.97, 6.412, 21.354], [8.833, 5.339, 22.879], [5.35, 2.186, 21.891], [7.668, 2.253, 19.136], [2.373, 2.346, 22.243], [4.553, 5.626, 21.47], [1.587, 8.299, 18.044], [1.988, 5.252, 22.722], [2.637, 0.228, 23.484], [8.142, 9.243, 21.41], [6.045, 4.108, 21.737], [5.566, 7.765, 13.534], [2.926, 9.633, 21.172], [6.121, 4.464, 14.967], [9.916, 6.999, 23.364], [3.832, 9.166, 22.954], [9.405, 3.818, 16.762], [9.274, 0.18, 16.318], [4.29, 3.887, 23.799], [5.151, 0.247, 23.445], [7.678, 3.526, 22.783], [10.079, 9.102, 15.32], [9.749, 7.535, 19.734], [8.765, 5.827, 19.586], [7.421, 4.048, 20.11], [9.044, 2.031, 22.661], [7.487, 3.078, 17.123], [-0.135, 0.582, 23.272], [2.218, 7.03, 20.366], [4.389, 4.064, 13.656], [6.487, 0.346, 21.819], [9.342, 7.301, 16.241], [4.78, 10.262, 14.832], [2.536, 7.58, 23.18], [1.346, 0.45, 21.751], [3.296, 7.94, 12.482], [0.952, 7.057, 21.973], [5.457, 9.001, 21.551], [0.022, 2.103, 21.135], [1.86, 4.27, 19.963], [0.494, 9.026, 22.087], [4.565, 3.776, 19.658], [3.002, 5.525, 17.641], [0.833, 6.945, 15.915], [5.243, 0.501, 13.251], [2.491, 2.061, 17.604], [3.758, 10.288, 18.221], [6.096, 7.963, 18.313], [3.604, 6.644, 15.179], [4.464, 7.465, 19.095], [10.102, 2.052, 15.742], [0.846, 4.208, 16.133], [7.472, 5.396, 13.987], [8.92, 0.734, 18.265], [5.661, 8.159, 16.482], [1.256, 8.853, 16.408], [7.495, 0.907, 15.537], [6.317, 9.942, 12.248], [4.604, 8.208, 15.066], [5.506, 2.292, 13.877], [2.329, 5.684, 16.058], [4.982, 1.876, 16.742], [6.419, 2.317, 15.749], [5.932, 1.375, 19.404], [2.877, 9.151, 15.717], [1.174, 2.93, 14.684]]}, "run_times": ["melt and quench of 2 cells with the learned potential PET-MAD, 64 runs (168 atoms): 2,744 to 5,994 s each on 4 vCPUs (AMD EPYC, Intel Xeon).", "r²SCAN relaxation, 128 runs (168 atoms): 97 to 1,153 s each on 16 vCPUs (AMD EPYC, Intel Xeon).", "HSE06 single point, 4 runs (168 atoms): 422 to 689 s each on 16 vCPUs (AMD EPYC, Intel Xeon)."]}